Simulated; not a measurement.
{"formula": "Mg2Cd2Te3Se", "space_group": "C2", "property": "point defect", "of": {"defect": "Se vacancy"}, "method": {"name": "r²SCAN+rVV10 supercell at one k-point, searched from several starting structures in PBEsol, corrected for its size, and set against HSE06's band edges", "program": "VASP 6.6.1, with our DFT code for the band edges and the permittivity, and pydefect 0.10.1 for the correction", "known_error": "Seven anion vacancies' levels were 0.6 eV from measured ones on average; formation energies were 0.5 eV off for Schottky and Frenkel pairs, nearly all in halides, and a like calculation of neutral oxygen vacancies was 0.8 eV off."}, "notes": ["Charges from +2 to −2 were calculated, in a supercell of 48 atoms whose images lie 11.9 Å apart. There, at one mean-value k-point, away from Γ, VASP relaxed 13 defect structures with PBEsol, and then, with r²SCAN+rVV10, the best at each charge that the defect held. A relaxation stops, often at its first step in the second functional, once it is predicted to gain under 4 meV more in the first or 8 meV in the second, and that gain is counted. One that runs out of steps may have up to 50 meV left. The size correction (after Kumagai and Oba) uses a static permittivity of 8.5 to 8.6 by axis.", "The remaining notes are on the crystal's structure and ground state.", "The gap in r²SCAN+rVV10 is typically 20 to 30% too narrow, by our tests.", "With spin–orbit coupling a gap in r²SCAN+rVV10 is usually too narrow, so it needn't be nearer the real one than the gap without."], "caution": "Some of these results are doubtful; see the notes after them.", "values": {"host_band_gap_eV": 2.32, "stable_charges": [2, 0, -1], "transition_levels": [{"charges": "+2/0", "above_valence_band_eV": 0.98, "below_conduction_band_eV": 1.34}, {"charges": "0/-1", "above_valence_band_eV": 2.28, "below_conduction_band_eV": 0.04}], "formation_energy_with_fermi_level_at_valence_band_top_eV": {"+2": -0.33, "+1": 1.12, "0": 1.64, "-1": 3.92, "-2": 6.3}, "formation_energy_with_fermi_level_in_mid_gap_eV": 1.64, "growth_for_these_energies": {"favours_the_defect": "most", "chemical_potentials_from_elements_at_0_K_eV": {"Se": -1.92}, "in_equilibrium_with": ["the phases into which the crystal would decompose, in its place", "elemental Cd", "solid CdTe from the Materials Project", "solid MgSe from the Materials Project", "solid MgTe from the Materials Project"]}, "opposite_growth": {"chemical_potentials_from_elements_at_0_K_eV": {"Se": -0.98}, "in_equilibrium_with": ["the phases into which the crystal would decompose, in its place", "solid MgSe from the Materials Project", "solid MgTe from the Materials Project", "solid MgTe₂ from the Materials Project"], "adds_to_formation_energy_eV": 0.95}, "unpaired_electrons": {"+2": 0, "0": 0, "-1": 1}, "capture_of_a_carrier": {"charge_before": 1, "captures": "hole", "zero_phonon_line_eV": 1.45, "relaxation_energy_eV": 1.0, "mean_phonon_energy_meV": 14, "huang_rhys_factor": 69.9, "classical_barrier_to_nonradiative_capture_eV": 0.05, "emission_peak_if_radiative_eV": null, "emission_width_at_300_K_eV": null}}, "structure": {"cell": {"a": 14.217, "b": 6.359, "c": 6.354, "beta": 116.51}, "sites": [["Mg", "4c", 0.1182, 0, 0.3837], ["Cd", "4c", 0.1219, 0.5252, 0.8632], ["Te", "2a", 0, 0.2572, 0], ["Te", "4c", 0.2498, 0.2652, 0.7406], ["Se", "2b", 0, 0.77, 0.5]], "relaxed_in": "r²SCAN+rVV10", "starting_structure": "a calculated one from the Open Quantum Materials Database"}, "ground_state": {"method": "r²SCAN+rVV10", "program": "our DFT code", "energy_above_hull_meV_per_atom": 42, "magnetic_order": "none"}, "notes_on_the_results": {"notes": ["Aligned by the mean electrostatic potential, HSE06's valence-band top lies 0.26 eV below r²SCAN+rVV10's, and its conduction-band bottom 0.12 eV above r²SCAN+rVV10's, whose gap is 1.95 eV with the supercell's settings. These values leave out spin–orbit coupling, which narrows the ground state's gap by 0.20 eV. Unless it is said below, a deep level stays put while those edges move, so its depth changes by that edge's shift.", "The level (+2/0) takes more than one electron at once (negative U), and there the charge +1 lies 0.47 eV higher.", "At a charge of +2, its 2 nearest Mg (at first 2.57 Å away) move about 0.85 Å outwards, and its 2 nearest Cd (at first 2.68 Å away) move about 0.8 Å outwards. At a charge of 0, its 2 nearest Mg (at first 2.57 Å away) move about 0.1 Å outwards, and its 2 nearest Cd (at first 2.68 Å away) move about 0.75 Å inwards. At a charge of −1, with one unpaired electron and 51% of the atoms' spin on two Cd, its 2 nearest Mg (at first 2.57 Å away) move about 0.45 Å inwards, and its 2 nearest Cd (at first 2.68 Å away) move about 0.65 Å inwards.", "These energies put the crystal 42 meV per atom above its competing phases of other formulas, so it is taken as level with them, which narrows the chemical potentials' range or fixes them.", "At a charge of +1 the defect can capture a hole from the valence-band top, which frees 1.45 eV. The atoms then move, by 10.8 amu^½ Å in mass-weighted distance, and give 1.00 eV to phonons, so the emission peaks at 0.45 eV. Of that relaxation, 0.14 eV is the correction for the cell's size, mostly for the ions' polarisation beyond it. The motion and its forces are only those within the cell. By the forces that set off that motion, the phonons' mean energy is 14 meV, and so the Huang–Rhys factor is 70. That makes the band 0.28 eV wide at half its height in the cold, and 0.54 eV at 300 K. The two states' parabolas cross 0.05 eV up, which is the classical barrier to capture without light. Any error in HSE06's gap passes into these energies. This capture is at the level (+2/+1), 1.45 eV above the valence-band top and 0.87 eV below the conduction-band bottom. That isn't among the levels above, since the state at a charge of +1 misses being stable by 0.47 eV where it comes nearest. In that state, with one unpaired electron and 44% of the atoms' spin on two Cd, two Mg and one Te, its 2 nearest Mg (at first 2.57 Å away) move about 0.1 Å outwards, and its 2 nearest Cd (at first 2.68 Å away) move about 0.25 Å outwards. Stiff modes rule the phonons' mean energy, so the Huang–Rhys factor is a lower bound. By these energies so much of what the capture frees goes to phonons that it would hardly give light, so its peak and width are only for information. In our tests in GaN, this method's emission peaks were 0.15 to 0.9 eV too low.", "With the Fermi level less than 0.17 eV above the valence-band top its energy is below zero, so it would form until it had pushed the Fermi level back.", "At a charge of −2, where it isn't stable, the last carriers may be the band's own, which only so small a cell holds near the defect. The level (0/−1) lies inside r²SCAN's own conduction band, and would leave the gap if it moved with that edge to HSE06's. The level (0/−1) lies so near the conduction-band bottom that the charge −1 may not be stable."]}, "run_times": {"this_property": ["Our DFT code, r²SCAN single point, 2 runs (8 atoms): 16 s (32 k-points) and 25 s (147 k-points) on 4 vCPUs (Intel Xeon).", "Our DFT code, r²SCAN single point with band energies, 2 runs (8 atoms, 32 k-points): 8 s (bands at 5 k-points) and 28 s (bands at 85 k-points) on 4 vCPUs (Intel Xeon 6975P-C).", "Our DFT code, HSE06 single point (8 atoms, 32 k-points): 58 s on 16 vCPUs (AMD EPYC).", "Our DFT code, r²SCAN single point with band energies (8 atoms, 75 k-points, bands at 4 k-points): 17 s on 4 vCPUs (AMD EPYC).", "Our DFT code, r²SCAN DFPT Γ-point phonons, permittivity and Born charges with their ground state (8 atoms, 60 k-points, 6×6×6 k-mesh for the density and further k-points of its own for the field's response): 1.8 min on 16 vCPUs (AMD EPYC).", "pydefect, finite-size charge corrections, 16 runs: 2 to 3 s each on 4 vCPUs (AMD EPYC), summing to 35 s.", "Its runs, timed or not, include those on the perfect crystal, and any on an element, but not those behind its hull of competing phases."]}}